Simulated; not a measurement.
{"formula": "Na3MnGa3O8", "space_group": "R-3m", "property": "effective masses", "method": {"name": "r²SCAN+U without spin–orbit coupling or phonons, as the bare bands' conductivity masses, averaged over each edge's carriers at 300 K", "program": "The DFT code and BoltzTraP2 26.3.1", "known_error": "We have no test on magnets, whose masses depend strongly on the functional and the U."}, "notes": ["A carrier's mass is the harmonic mean over directions.", "The distance to the next band is the least at one k-point, among the states within 0.1 eV of the edge.", "The masses are averaged over magnetic domains.", "The moments are held in their order, which a real crystal may have lost at 300 K. Another order, even of nearly the same energy, can halve or double a heavy mass.", "Values are capped at 50 mₑ. A heavier mass is only rough, and the interpolation's noise can make it far too light.", "These masses can depend strongly on the U, and with the same U two codes differed by a quarter in one of our tests. Real carriers in such a crystal may hop as small polarons, which are left out.", "The remaining notes are on the crystal's structure and ground state.", "In our tests on oxides, the gap in r²SCAN with a U missed measured ones by 0.5 eV on average, and was about as often too wide as too narrow.", "r²SCAN+U can choose the wrong magnetic order, or give one to a crystal that really has none."], "structure": {"cell": {"a": 5.876, "c": 16.187}, "sites": [["Na", "9d", 0.5, 0, 0.5], ["Mn", "3a", 0, 0, 0], ["Ga", "9e", 0.5, 0, 0], ["O", "6c", 0, 0, 0.2691], ["O", "18h", 0.1601, 0.8399, 0.0632]], "relaxed_in": "r²SCAN+U (U = 1.7 eV on Mn)", "starting_structure": "a calculated one from the Alexandria database"}, "values": {"electron_mass_mₑ": 1.7, "electron_masses_by_direction_mₑ": {"in the ab plane": 1.4, "along c": 2.9}, "electron_density_of_states_mass_mₑ": 1.9, "effective_density_of_conduction_states_at_300_K_per_cm3": 6.7e+19, "distance_to_the_next_conduction_band_of_its_spin_eV": 0.29, "hole_mass_mₑ": 2.7, "hole_masses_by_direction_mₑ": {"in the ab plane": 1.8, "along c": "over 50"}, "hole_density_of_states_mass_mₑ": 6.5, "effective_density_of_valence_states_at_300_K_per_cm3": 4.1e+20, "distance_to_the_next_valence_band_of_its_spin_eV": 0.0}, "ground_state": {"method": "r²SCAN+U", "program": "dft", "energy_above_hull_meV_per_atom": 0, "magnetic_order": "antiferromagnetic"}, "notes_on_the_results": {"notes": ["Holes: 1.82 mₑ in the ab plane and 110 along c, with a harmonic mean of 2.70. Their density-of-states mass, with all bands and valleys, is 6.46 mₑ. At the edge's own wavevector, the next band of its spin lies 0.11 eV lower. Among the states within 0.1 eV of the edge, that vertical distance falls to zero.", "The magnetic cell is twice as large as the crystal's primitive cell. That folds the bands, so the next band can be the same one, brought from another wavevector."]}, "run_times": {"this_property": ["r²SCAN+U single point with band energies, 5 runs (30 atoms, 160 k-points, spin-polarised): from 47 s (bands at 53 k-points) to 4.1 min (bands at 320 k-points) on 16 vCPUs (Intel Xeon), summing to 12 min.", "BoltzTraP2, band interpolation and Boltzmann transport (30 atoms, 28 bands, 566 irreducible k-points): 10 s on 4 vCPUs (AMD EPYC).", "Together these used 3.2 vCPU-hours."]}}